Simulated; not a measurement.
{"formula": "Ge4Se3S", "space_group": "P-1", "property": "a dopant's or impurity's charge states, levels and formation energy", "of": {"defect": "interstitial B"}, "series": ["Guests between the atoms in Ge4Se3S (P-1)", "B between the atoms in different crystals"], "results": {"r²SCAN+rVV10": {"method": {"name": "r²SCAN+rVV10 supercell at one k-point, searched from several starting structures in PBEsol, corrected for its size, and set against HSE06's band edges, with the energies of the states that are stable or nearly so from a larger supercell of 144 atoms at four k-points", "program": "VASP 6.6.1 for the supercells and the alignment of the band edges, and our DFT code for the host's permittivities, gap in HSE06 and competing phases, with our own scripts for the search, the relaxations and the size correction", "known_error": "As it's run here, against 10 measured levels of interstitials (all in Si or Ge), this method was 0.08 eV off on average, or 7% of the gap (18% at worst), where guessing mid-gap is 27% off. Any that it didn't find in the gap (2) count as at its edge. That passed our mark. The tests of the method as it's run here weren't blind: the calculation, and our rules for which values count, were refined after results on those cases had been seen, though nothing was fitted to them. Formation energies were checked only for 8 interstitial 3d metals in Si, and were 0.43 eV (16%) from measured ones on average, and mostly too low.", "formation_energies": "They are VASP's, all raised by 0.01 eV, which is our DFT code's difference from it on single points at a charge of +1, each with its own elements. That is because VASP's PAW files here are lighter."}, "values": {"host_band_gap_in_HSE06_eV": 1.46, "stable_charges": [3, 1, -1, -2, -3], "transition_levels": [{"charges": "+3/+1", "above_valence_band_eV": 0.28, "below_conduction_band_eV": 1.18}, {"charges": "+1/-1", "above_valence_band_eV": 0.82, "below_conduction_band_eV": 0.63}, {"charges": "-1/-2", "above_valence_band_eV": 0.86, "below_conduction_band_eV": 0.6}, {"charges": "-2/-3", "above_valence_band_eV": 1.05, "below_conduction_band_eV": 0.4}], "formation_energy_with_fermi_level_at_valence_band_top_eV": {"+3": 1.15, "+2": 1.57, "+1": 1.71, "0": 2.84, "-1": 3.36, "-2": 4.21, "-3": 5.27}, "formation_energy_with_fermi_level_in_mid_gap_eV": 2.44, "growth_for_these_energies": {"favours_the_defect": "most", "chemical_potentials_from_elements_at_0_K_eV": {"B": -0.38}, "in_equilibrium_with": ["the phases into which the crystal would decompose, in its place", "elemental Ge", "solid GeS₂ from the Materials Project", "solid BS from our own calculations"]}, "unpaired_electrons": {"+3": 0, "+1": 0, "-1": 0, "-2": 1, "-3": 0}, "capture_of_a_carrier": {"check_of_the_relaxation_energy": {"method": "r²SCAN+rVV10 in VASP, on its own structures, corrected for each cell's size", "in_the_first_supercell_at_one_k_point_eV": 0.22, "in_144_atoms_with_four_k_points_eV": 0.19}, "charge_before": -2, "captures": "hole", "zero_phonon_line_eV": 0.86, "relaxation_energy_eV": 0.22, "mean_phonon_energy_meV": 28, "huang_rhys_factor": 7.9, "classical_barrier_to_nonradiative_capture_eV": 0.46, "emission_peak_if_radiative_eV": 0.64, "emission_width_at_300_K_eV": 0.26}}, "bader_charges": {"method": "Bader's partition of r²SCAN+rVV10's density in our DFT code, on VASP's structures and spins, in units of e. They are usually much smaller than formal charges.", "by_the_cell's_charge": {"+3": {"guest": 1.02, "nearest_neighbours": [{"element": "Ge", "count": 1, "mean_charge": 0.89, "in_the_perfect_crystal": 0.74}, {"element": "Se", "count": 1, "mean_charge": -0.62, "in_the_perfect_crystal": -0.68}, {"element": "S", "count": 2, "mean_charge": -0.94, "in_the_perfect_crystal": -0.86}]}, "+1": {"guest": 0.74, "nearest_neighbours": [{"element": "Ge", "count": 1, "mean_charge": 0.46, "in_the_perfect_crystal": 0.74}, {"element": "Se", "count": 2, "mean_charge": -0.64, "in_the_perfect_crystal": -0.68}, {"element": "S", "count": 1, "mean_charge": -0.98, "in_the_perfect_crystal": -0.86}]}, "−1": {"guest": 0.19, "nearest_neighbours": [{"element": "Ge", "count": 2, "mean_charge": 0.52, "in_the_perfect_crystal": 0.74}, {"element": "S", "count": 1, "mean_charge": -1.11, "in_the_perfect_crystal": -0.86}]}, "−2": {"guest": 0.07, "nearest_neighbours": [{"element": "Ge", "count": 3, "mean_charge": 0.5, "in_the_perfect_crystal": 0.74}, {"element": "S", "count": 1, "mean_charge": -1.1, "in_the_perfect_crystal": -0.86}]}, "−3": {"guest": -0.01, "nearest_neighbours": [{"element": "Ge", "count": 3, "mean_charge": 0.44, "in_the_perfect_crystal": 0.74}, {"element": "S", "count": 1, "mean_charge": -1.11, "in_the_perfect_crystal": -0.86}]}}}, "second_code": {"method": "Our DFT code repeated the stable states in r²SCAN+rVV10 as single points on VASP's structures and spins, with its own PAW files and its own energies of the elements. It then searched each for a lower electronic state, with the spin free and the atoms held. The structures, the band edges, any change in a larger supercell and any hydrogen-like estimate are taken from the first calculation, so those aren't checked.", "levels_above_valence_band": {"(+3/+1)": {"VASP_eV": 0.28, "dft_eV": 0.27, "difference_as_percent_of_the_gap": -0.5}, "(+1/−1)": {"VASP_eV": 0.82, "dft_eV": 0.83, "difference_as_percent_of_the_gap": 0.3}, "(−1/−2)": {"VASP_eV": 0.86, "dft_eV": 0.87, "difference_as_percent_of_the_gap": 0.6}, "(−2/−3)": {"VASP_eV": 1.05, "dft_eV": 1.07, "difference_as_percent_of_the_gap": 1.1}}, "formation_energy_from_the_elements_in_mid_gap": {"VASP_eV": 2.05, "dft_eV": 2.06, "difference_as_percent": 0.5}, "search_by_charge": {"+3": "It found no state more than 0.05 eV lower.", "+1": "It found no state more than 0.05 eV lower.", "−1": "It found no state more than 0.05 eV lower.", "−2": "It found no state more than 0.05 eV lower.", "−3": "It found no state more than 0.05 eV lower."}}, "g0w0": {"method": "Our DFT code ran G₀W₀ from r²SCAN, without spin–orbit coupling, on the host's own cell, with a k-mesh of 3×3×2, and on the defect's closed shells, with the supercell's 64 sites and one k-point. A closed shell's quasiparticle gives the level with the atoms held, and our own code corrects that for the cell's size, taking its charge as a point. VASP's energy of the relaxation that follows is added where an electron leaves, and subtracted where one arrives. A level that takes several electrons at once is the mean of its steps. These levels weren't converged in the cell's size or checked against measurements, and a d or f level can depend strongly on the functional from which G₀W₀ starts.", "host's_gap_eV": 1.6, "levels": {"(−1/−2)": {"r²SCAN+rVV10's_level_as_percent_of_HSE06's_gap": 59, "G₀W₀'s_level_above_its_valence_band_eV": 1.0, "as_percent_of_its_gap": 62, "steps": [{"from_charge": -1, "to_charge": -2, "G₀W₀'s_level_with_the_atoms_held_eV": 1.51, "change_in_a_larger_supercell_eV": -0.04}]}, "(−2/−3)": {"r²SCAN+rVV10's_level_as_percent_of_HSE06's_gap": 72, "G₀W₀'s_level_above_its_valence_band_eV": 1.19, "as_percent_of_its_gap": 74, "steps": [{"from_charge": -3, "to_charge": -2, "G₀W₀'s_level_with_the_atoms_held_eV": 1.02, "r²SCAN+rVV10's_relaxation_energy_eV": 0.15, "change_in_a_larger_supercell_eV": 0.02}]}}}}, "HSE06": {"method": {"name": "HSE06 supercell at one k-point, with the atoms relaxed from where r²SCAN+rVV10 left them after a search in PBEsol, and corrected for its size, with r²SCAN+rVV10's changes of energy in a larger supercell of 144 atoms at four k-points", "program": "Our DFT code, after the semilocal runs in VASP 6.6.1, with our own scripts for the search, the relaxations and the size correction", "known_error": "As it's run here, against 9 measured levels of interstitials (all in Si or Ge), this method was 0.13 eV off on average, or 12% of the gap (28% at worst), where guessing mid-gap is 26% off. Any that it didn't find in the gap (2) count as at its edge. That missed our pass mark, since it lacked over a fifth of the levels. It gave no value for 1 more. The tests of the method as it's run here weren't blind: the calculation, and our rules for which values count, were refined after results on those cases had been seen, though nothing was fitted to them."}, "values": {"host_band_gap_eV": 1.47, "stable_charges": [3, 1, -2, -3], "further_charges_may_be_stable": true, "transition_levels": [{"charges": "+3/+1", "above_valence_band_eV": 0.36, "below_conduction_band_eV": 1.11}, {"charges": "+1/-2", "above_valence_band_eV": 0.95, "below_conduction_band_eV": 0.51}, {"charges": "-2/-3", "above_valence_band_eV": 1.07, "below_conduction_band_eV": 0.4}]}}, "DD-RSH-CAM": {"method": {"name": "DD-RSH-CAM supercell at one k-point, with the atoms relaxed from where r²SCAN+rVV10 left them after a search in PBEsol, and corrected for its size, with r²SCAN+rVV10's changes of energy in a larger supercell of 144 atoms at four k-points", "program": "Our DFT code, after the semilocal runs in VASP 6.6.1, with our own scripts for the search, the relaxations and the size correction", "known_error": "As it's run here, against 9 measured levels of interstitials (all in Si or Ge), this method was 0.23 eV off on average, or 20% of the gap (54% at worst), and mostly too high, where guessing mid-gap is 26% off. Any that it didn't find in the gap (2) count as at its edge. That missed our pass mark, since it lacked over a fifth of the levels. It gave no value for 1 more. The tests of the method as it's run here weren't blind: the calculation, and our rules for which values count, were refined after results on those cases had been seen, though nothing was fitted to them."}, "values": {"host_band_gap_eV": 1.41, "stable_charges": [3, 1, -2, -3], "further_charges_may_be_stable": true, "transition_levels": [{"charges": "+3/+1", "below_conduction_band_eV": 1.04}, {"charges": "+1/-2", "above_valence_band_eV": 0.93, "below_conduction_band_eV": 0.48}, {"charges": "-2/-3", "above_valence_band_eV": 1.06}]}}}, "formation_energy_from_the_elements_in_mid_gap": {"about": "The guest comes from its element at 0 K, and any atom that it replaces returns to its own, so no compound limits their chemical potentials. The Fermi level is in the middle of HSE06's gap, and each method has its own lowest charge there. The elements have r²SCAN's structures and magnetic orders in each method, but for weak moments and moves worth under 0.05 eV, and any change that r²SCAN found in a larger supercell is added in each. Unless it's noted otherwise, the r²SCAN and rev-vdW-DF2 values are VASP's, shifted by our DFT code's difference from it on single points in r²SCAN. The HSE06 value comes from the same code and supercells as its levels, with no dispersion forces. The rev-vdW-DF2 value comes from single points in VASP on r²SCAN's structures and spins, at each charge within 0.5 eV of the lowest in r²SCAN. HSE06's and rev-vdW-DF2's formation energies haven't been checked against measurements.", "r²SCAN+rVV10": {"program": "VASP, shifted towards our DFT code", "charge": 1, "energy_eV": 2.06}, "HSE06": {"program": "our DFT code", "charge": 1, "energy_eV": 2.0, "by_charge_with_fermi_level_at_valence_band_top_eV": {"+3": 0.55, "+1": 1.27, "−2": 4.12, "−3": 5.18}}, "rev-vdW-DF2": {"program": "VASP, shifted towards our DFT code", "charge": 1, "energy_eV": 2.03}, "agreement": {"on_the_sign": "they agree", "spread_eV": 0.06, "spread_as_percent_of_the_mean_size": 3}}, "explaining_quantities": {"about": "These are for the first supercell, and the charges that came out stable, except those whose energy is only an estimate. Each functional relaxes from the last one's structure, and stops once it's predicted to gain under 8 meV more (16 in r²SCAN, after its first step), so distances may be a few hundredths of an Å off its own minimum, or still the last one's. One k-point can split bonds that should be equal, by as much as 6% for a soft centre in a narrow gap, and so a splitting of that size doesn't show a real distortion. A guest's move off its site may be false too. Orbitals are Kohn–Sham ones at the supercell's one k-point, which misses the band edges, and count from that functional's own valence-band top with no correction for the cell's charge, so they aren't transition levels. The nearest atoms needn't all be bonded.", "host_band_edges_on_r²SCAN+rVV10's_structure_with_the_mean_potentials_aligned": {"r²SCAN+rVV10": {"valence_band_top_eV": 0.0, "conduction_band_bottom_eV": 1.1}, "HSE06": {"valence_band_top_eV": -0.16, "conduction_band_bottom_eV": 1.3}}, "host_static_permittivity_in_r²SCAN_principal_values": [17.0, 17.6, 21.9], "r²SCAN+rVV10": {"moments_and_shares": "within VASP's atomic spheres", "by_charge": {"+3": {"nearest_atoms_Å": {"S": [1.89, 1.94], "Se": [2.14], "Ge": [2.15]}, "largest_move_of_a_host_atom_Å": 0.97, "the_cell's_moment_μB": 0, "highest_filled_orbital": {"eV": -0.18, "percent_on_the_guest": 0}, "lowest_empty_orbital": {"eV": 1.06, "percent_on_the_guest": 3}}, "+1": {"nearest_atoms_Å": {"S": [1.9], "Se": [2.09, 2.1], "Ge": [2.11]}, "largest_move_of_a_host_atom_Å": 1.51, "the_cell's_moment_μB": 0, "highest_filled_orbital": {"eV": -0.03, "percent_on_the_guest": 5}, "lowest_empty_orbital": {"eV": 1.02, "percent_on_the_guest": 1}}, "-1": {"nearest_atoms_Å": {"S": [1.77], "Ge": [2.13, 2.14, 2.23]}, "largest_move_of_a_host_atom_Å": 1.29, "the_cell's_moment_μB": 0, "highest_filled_orbital": {"eV": 0.22, "percent_on_the_guest": 9}, "lowest_empty_orbital": {"eV": 0.92, "percent_on_the_guest": 11}}, "-2": {"nearest_atoms_Å": {"S": [1.81], "Ge": [2.14, 2.14, 2.15]}, "largest_move_of_a_host_atom_Å": 1.32, "the_cell's_moment_μB": 1, "moment_on_the_guest_μB": 0.09, "highest_filled_orbital": {"eV": 0.36, "percent_on_the_guest": 9}, "lowest_empty_orbital": {"eV": 0.7, "percent_on_the_guest": 11}}, "-3": {"nearest_atoms_Å": {"S": [1.83], "Ge": [2.1, 2.15, 2.15]}, "largest_move_of_a_host_atom_Å": 1.32, "the_cell's_moment_μB": 0, "highest_filled_orbital": {"eV": 0.43, "percent_on_the_guest": 11}, "lowest_empty_orbital": {"eV": 1.35, "percent_on_the_guest": 1}}}}, "HSE06": {"moments_and_shares": "Hirshfeld's and Voronoi's, in our DFT code", "by_charge": {"+3": {"nearest_atoms_Å": {"S": [1.89, 1.93], "Se": [2.12], "Ge": [2.14]}, "largest_move_of_a_host_atom_Å": 0.96, "the_cell's_moment_μB": 0, "highest_filled_orbital": {"eV": -0.17, "percent_on_the_guest": 0}, "lowest_empty_orbital": {"eV": 1.44, "percent_on_the_guest": 2}}, "+1": {"nearest_atoms_Å": {"S": [1.9], "Se": [2.08, 2.11], "Ge": [2.1]}, "largest_move_of_a_host_atom_Å": 1.55, "the_cell's_moment_μB": 0, "highest_filled_orbital": {"eV": -0.04, "percent_on_the_guest": 4}, "lowest_empty_orbital": {"eV": 1.42, "percent_on_the_guest": 1}}, "-2": {"nearest_atoms_Å": {"S": [1.81], "Ge": [2.13, 2.14, 2.15]}, "largest_move_of_a_host_atom_Å": 1.32, "the_cell's_moment_μB": 1, "moment_on_the_guest_μB": 0.11, "highest_filled_orbital": {"eV": 0.38, "percent_on_the_guest": 10}, "lowest_empty_orbital": {"eV": 1.02, "percent_on_the_guest": 12}}, "-3": {"nearest_atoms_Å": {"S": [1.84], "Ge": [2.1, 2.14, 2.15]}, "largest_move_of_a_host_atom_Å": 1.32, "the_cell's_moment_μB": 0, "highest_filled_orbital": {"eV": 0.46, "percent_on_the_guest": 12}, "lowest_empty_orbital": {"eV": 1.72, "percent_on_the_guest": 1}}}}, "DD-RSH-CAM": {"moments_and_shares": "Hirshfeld's and Voronoi's, in our DFT code", "by_charge": {"+3": {"nearest_atoms_Å": {"S": [1.89, 1.93], "Se": [2.13], "Ge": [2.15]}, "largest_move_of_a_host_atom_Å": 0.97, "the_cell's_moment_μB": 0, "highest_filled_orbital": {"eV": -0.15, "percent_on_the_guest": 0}, "lowest_empty_orbital": {"eV": 1.42, "percent_on_the_guest": 2}}, "+1": {"nearest_atoms_Å": {"S": [1.9], "Se": [2.08, 2.11], "Ge": [2.11]}, "largest_move_of_a_host_atom_Å": 1.53, "the_cell's_moment_μB": 0, "highest_filled_orbital": {"eV": -0.02, "percent_on_the_guest": 4}, "lowest_empty_orbital": {"eV": 1.38, "percent_on_the_guest": 1}}, "-2": {"nearest_atoms_Å": {"S": [1.81], "Ge": [2.14, 2.14, 2.16]}, "largest_move_of_a_host_atom_Å": 1.32, "the_cell's_moment_μB": 1, "moment_on_the_guest_μB": 0.11, "highest_filled_orbital": {"percent_on_the_guest": 10}, "lowest_empty_orbital": {"eV": 1.01, "percent_on_the_guest": 11}}, "-3": {"nearest_atoms_Å": {"S": [1.83], "Ge": [2.11, 2.15, 2.15]}, "largest_move_of_a_host_atom_Å": 1.31, "the_cell's_moment_μB": 0, "highest_filled_orbital": {"eV": 0.44, "percent_on_the_guest": 11}, "lowest_empty_orbital": {"eV": 1.68, "percent_on_the_guest": 1}}}}}, "structure": {"host": {"relaxed_in": "r²SCAN+rVV10", "relaxed_by": "our DFT code", "cell": {"a": 5.879, "b": 5.879, "c": 11.485, "alpha": 101.76, "beta": 102.22, "gamma": 100.71}, "sites": [["Ge", "2i", 0.1277, 0.246, 0.1248], ["Ge", "2i", 0.2418, 0.616, 0.6208], ["Ge", "2i", 0.2437, 0.8702, 0.3798], ["Ge", "2i", 0.3627, 0.2547, 0.8678], ["Se", "2i", 0.2075, 0.697, 0.1512], ["Se", "2i", 0.2975, 0.8064, 0.8498], ["Se", "2i", 0.3033, 0.2989, 0.3545], ["S", "2i", 0.1889, 0.2112, 0.6502]], "starting_structure": "an ordered model of a disordered alloy, made by putting other elements into a structure from the Materials Project or the Crystallography Open Database and relaxing it with the learned potential PET-OMat"}, "defect_in_r²SCAN+rVV10": {"supercell_vectors_Å": [[-11.759, 0.017, -0.021], [3.539, -2.952, -10.849], [-3.71, -11.548, 0.007]], "the_16_nearest_atoms_from_the_guest_by_charge_Å": {"+3": [["S", 0.22, -0.14, 1.87], ["S", -0.24, -1.77, -0.76], ["Se", 1.8, 0.75, -0.87], ["Ge", -1.5, 1.26, -0.89], ["Ge", 2.24, -1.82, -0.61], ["Ge", -2.15, -0.8, 2.11], ["Ge", 0.37, 2.31, 2.1], ["Se", -1.05, 0.82, -3.23], ["Ge", -0.79, -1.73, -3.21], ["S", -1.47, 3.56, -0.86], ["Ge", 1.48, 1.24, -3.48], ["Se", -3.88, 0.83, -0.79], ["Ge", 0.93, 3.96, -0.55], ["Ge", -3.87, -1.74, -0.48], ["Se", -2.81, 2.32, 2.35], ["Se", -1.75, -3.35, 2.39]], "+1": [["S", 1.82, 0.54, 0.1], ["Se", -1.01, 0.68, 1.71], ["Se", -0.35, -2.07, -0.04], ["Ge", -0.62, 0.34, -1.99], ["Ge", 1.7, 2.98, -0.44], ["Ge", 2.4, 0.24, 2.5], ["Ge", -0.01, -2.59, 2.5], ["S", 0.85, -0.88, -3.39], ["Ge", 2.83, -2.66, -0.43], ["Ge", -2.99, -2.54, -0.43], ["Se", -1.65, 3.6, -0.27], ["Se", 2.5, -2.28, 2.13], ["Ge", -1.21, 3.18, 2.18], ["Ge", -3.54, 0.42, 2.09], ["S", -4.09, 0.74, -0.25], ["Ge", -0.49, 2.55, -3.27]], "-1": [["S", -1.26, 1.09, 0.61], ["Ge", 2.03, 0.56, 0.33], ["Ge", -0.27, -2.1, 0.31], ["Ge", -0.81, 0.65, -1.97], ["Se", 2.57, 0.25, -2.12], ["Se", 0.14, -2.7, -2.1], ["Se", 1.95, 3.13, 0.15], ["Ge", 1.65, -1.53, 2.95], ["Se", -2.81, -2.48, 0.1], ["Ge", -1.75, 1.47, 3.18], ["Se", -1.7, -1.06, 3.37], ["Se", -0.96, 3.21, -2.08], ["Se", -3.35, 0.35, -2.06], ["S", 0.61, 1.84, 3.44], ["Se", 2.99, -2.57, 0.15], ["Ge", -3.9, 0.65, 0.46]], "-2": [["S", 1.17, -1.0, -0.95], ["Ge", 0.2, 2.07, -0.51], ["Ge", -2.02, -0.49, -0.49], ["Ge", 0.61, -0.47, 2.01], ["Se", -2.69, -0.17, 1.93], ["Se", -0.22, 2.8, 1.88], ["Se", 0.86, -3.04, 1.87], ["Se", -2.04, -3.07, -0.34], ["Se", 3.2, -0.25, 1.85], ["Ge", 1.24, -3.47, -0.61], ["Se", 2.73, 2.55, -0.34], ["Ge", 3.7, -0.58, -0.65], ["Ge", -1.72, 1.57, -3.1], ["Se", -3.07, 2.66, -0.36], ["Ge", 1.73, -1.43, -3.41], ["Se", 1.67, 1.12, -3.59]], "-3": [["S", 1.12, -0.97, -1.08], ["Ge", 0.55, -0.4, 1.99], ["Ge", 0.13, 2.04, -0.66], ["Ge", -2.01, -0.44, -0.61], ["Se", -2.74, -0.14, 1.8], ["Se", -0.27, 2.84, 1.73], ["Se", 0.83, -3.0, 1.76], ["Se", 3.14, -0.25, 1.72], ["Ge", 1.2, -3.37, -0.72], ["Se", -2.06, -3.04, -0.46], ["Ge", 3.61, -0.57, -0.77], ["Se", 2.69, 2.56, -0.46], ["Ge", -1.76, 1.6, -3.16], ["Se", -3.14, 2.69, -0.5], ["Ge", 1.72, -1.44, -3.53], ["Ge", -2.75, 2.39, 2.07]]}}}, "notes": {"on all the methods": ["Charges from +3 to −3 were calculated, in a supercell of 64 atoms whose images lie 11.8 Å apart. There, at one mean-value k-point, away from Γ, VASP relaxed 219 defect structures with PBEsol, and then, with r²SCAN+rVV10, the best at each charge that the defect held. A relaxation stops, often at its first step in the second functional, once it is predicted to gain under 4 meV more in the first or 8 meV in the second (16 after its first step), and that gain is counted. One that runs out of steps may have up to 50 meV left. The size correction (after Kumagai and Oba) uses a static permittivity of 17 to 22 by axis. Of the structures in PBEsol, 84 began from random places, at charges of +3, +2, +1, 0, −1, −2 and −3, and eleven of these came to no usable end. Where PBEsol left other forms near the best there, the lowest few were relaxed in r²SCAN+rVV10 too. Last, ten in PBEsol began from the best structure of a nearby charge. That stage, with its finds carried to nearby charges, lowered the first supercell's own state by 0.10 eV at +1 and 0.06 eV at 0.", "Only its likeliest places and some random ones were calculated, so a lower one may have been missed.", "A guest that takes a host atom's site, and leaves that atom between the others, can count as this defect too, but the search often misses such forms. The values aren't compared with those of the two as separate defects, which may cost less.", "Only the nearest neighbours are listed, so longer bonds may be left out.", "Every value leaves out spin–orbit coupling, which in r²SCAN+rVV10 hardly changes the host's gap.", "The host was relaxed with its symmetry kept. On a coarser k-mesh that both codes took, VASP's gap with the supercell's PAW files differs from our DFT code's in HSE06 by −0.006 eV (−0.4%), and in DD-RSH-CAM by +0.026 eV (+1.8%).", "DD-RSH-CAM's share of exact exchange comes from the electronic permittivity in r²SCAN, and wasn't made self-consistent. Fitted to the screening in the random-phase approximation on r²SCAN's bands, its inverse range is 1.24 Å⁻¹.", "The search can still miss a lower structure. In 91 settled defects of a random sample, twelve further random starting structures at each charge that they held lowered the least energy at some Fermi level by over 0.1 eV in 11, in r²SCAN's first supercell. The median of those falls was 0.4 eV (17% of the gap), and the largest 1.9 eV. Counting unstable charges too, 27 of 424 states fell by over 0.1 eV. This record's values include no such further random structures.", "At a charge of +1 and 0, the stage with random starts replaced the search's earlier state, for a gain of under 0.5 eV. That earlier state didn't go on to any larger supercell or hybrid, where it could be the lower. ", "To scale any error here, 0.1 eV is 6.9% of this crystal's gap in HSE06. The tests and other runs of ours that the methods' notes cite mostly used earlier builds of the programs."], "on r²SCAN+rVV10": ["Aligned by the mean electrostatic potential, HSE06's valence-band top lies 0.16 eV below r²SCAN+rVV10's, and its conduction-band bottom 0.19 eV above r²SCAN+rVV10's, whose gap is 1.10 eV with the supercell's settings. Unless it is said below, a deep level stays put while those edges move, so its depth changes by that edge's shift.", "With r²SCAN+rVV10, VASP also relaxed the states that are stable or nearly so in a larger supercell, of 144 atoms whose images lie 15.6 Å apart, and corrected them likewise. That changed their energies by −0.02 eV at +3, −0.01 eV at +2, +0.05 eV at +1, +0.05 eV at 0, −0.01 eV at −1, −0.05 eV at −2 and −0.04 eV at −3. In that cell they and the perfect crystal were last relaxed with four k-points in place of one, which by itself changed their energies by up to 0.10 eV, except that a state with a trapped or a widely spread carrier kept one, and takes that change from a state without it. The results include those changes, while the structures and the relaxation that follows a capture are the first cell's. Any other charge takes the change of the nearest one that was repeated. Counting from the valence-band top, the first cell alone gave (+3/+1) at 0.25 eV; (+1/−1) at 0.86 eV; (−1/−2) at 0.90 eV; (−2/−3) at 1.04 eV.", "The level (+3/+1) takes more than one electron at once (negative U), and there the charge +2 lies 0.14 eV higher. The level (+1/−1) takes more than one electron at once (negative U), and there the charge 0 lies 0.30 eV higher.", "At a charge of +3, it has 2 S at 1.89 to 1.94 Å, 1 Se at 2.14 Å and 1 Ge at 2.15 Å, and one Ge atom has moved 1.0 Å away from it. At a charge of +1, it has 1 S at 1.90 Å, 2 Se at 2.10 Å and 1 Ge at 2.11 Å, and one Ge atom has moved 1.5 Å away from it. At a charge of −1, it has 1 S at 1.77 Å and 2 Ge at 2.14 Å, and one S atom has moved 1.3 Å away from it. At a charge of −2, with one unpaired electron and 38% of the atoms' spin on one Ge and one B, it has 1 S at 1.81 Å and 3 Ge at 2.14 Å, and one S atom has moved 1.3 Å away from it. At a charge of −3, it has 1 S at 1.83 Å and 3 Ge at 2.10 to 2.15 Å, and one S atom has moved 1.3 Å away from it.", "These energies put the crystal 31 meV per atom above its competing phases of other formulas, so it is taken as level with them, which narrows the chemical potentials' range or fixes them. From its element at 0 K, whatever else that would form, it costs 0.38 eV less.", "At a charge of −2 the defect can capture a hole from the valence-band top, which frees 0.86 eV. The atoms then move, by 4.4 amu^½ Å in mass-weighted distance, and give 0.22 eV to phonons, so the emission peaks at 0.64 eV. Of that relaxation, 0.04 eV is the correction for the cell's size, mostly for the ions' polarisation beyond it. The motion and its forces are only those within the cell. By the forces that set off that motion, the phonons' mean energy is 28 meV, and so the Huang–Rhys factor is 7.9. That makes the band 0.18 eV wide at half its height in the cold, and 0.26 eV at 300 K. The two states' parabolas cross 0.46 eV up, which is the classical barrier to capture without light. Any error in HSE06's gap passes into these energies. Stiff modes rule the phonons' mean energy, so the Huang–Rhys factor is a lower bound. In our tests of an earlier version of this method in GaN, emission peaks were 0.15 to 0.9 eV too low, or 4 to 26% of its gap.", "At a charge of −1 at least one starting structure didn't settle, or moved atoms too far out for this cell, and is left out. That near the valence-band top, and at so high a charge, (+3/+1) may not lie in the gap at all, given the error of the correction for the cell's size.", "The charge −2 is stable by only 0.10 eV, which is within this method's error, so it may not be stable at all.", "The chemical potentials rest on energies at 0 K in r²SCAN+rVV10, by our DFT code, of the elements, the host and any competing phases, each relaxed within its symmetry and searched for lower magnetic states in small cells. Those phases were picked from lists of known and predicted crystals by earlier calculations and learned potentials' estimates, so one may have been missed. Unmeasured cells that seem to be only the host with a little of the guest weren't counted.", "The potentials depend on a compound of which our lists have no measured structure. If it isn't really so stable, the defect would usually cost less."], "on HSE06": ["Our DFT code then relaxed the perfect cell and eight of the defect's structures in HSE06, on the same lattice but without dispersion forces. The perfect cell's atoms moved by up to 0.02 Å, which gained 0.02 eV, and the defect's structures were given the same moves beforehand. The valence-band top and the gap of 1.47 eV are HSE06's by our DFT code for the crystal's own cell, whose atoms were relaxed likewise, but on a k-mesh and with its symmetry kept. That widened the gap by 0.01 eV.", "At each structure's end our DFT code searched for a lower electronic state, with the net spin free. The atoms were held in that search, so it can miss a state that is lower only once they have moved. For the states that count it found none more than 0.03 eV lower.", "With r²SCAN+rVV10, VASP also relaxed the states that are stable or nearly so in a larger supercell, of 144 atoms whose images lie 15.6 Å apart, and corrected them likewise. That changed their energies by −0.02 eV at +3, −0.01 eV at +2, +0.05 eV at +1, +0.05 eV at 0, −0.01 eV at −1, −0.05 eV at −2 and −0.04 eV at −3. In that cell they and the perfect crystal were last relaxed with four k-points in place of one, which by itself changed their energies by up to 0.10 eV, except that a state with a trapped or a widely spread carrier kept one, and takes that change from a state without it. HSE06 wasn't run in that cell, and its energies at those charges are given the same changes. Any other charge takes the change of the nearest one that was repeated.", "As the Fermi level rises through the gap, the defect's charge goes from +3 to +1, then −2, then −3. (+3/+1) lies 0.36 eV above the valence-band top and 1.11 eV below the conduction-band bottom. It takes more than one electron at once (negative U), and there the charge +2 lies 0.24 eV higher. (+1/−2) lies 0.95 eV above the valence-band top and 0.51 eV below the conduction-band bottom. It takes more than one electron at once, but there the charge 0 lies 0.08 eV higher and −1 lies 0.02 eV higher, so near that a negative U isn't shown. (−2/−3) lies 1.07 eV above the valence-band top and 0.40 eV below the conduction-band bottom.", "Counting from the valence-band top, the study from r²SCAN+rVV10's energies, in HSE06's gap of 1.46 eV on r²SCAN's structure, has (+3/+1) at 0.28 eV; (+1/−1) at 0.83 eV; (−1/−2) at 0.86 eV; (−2/−3) at 1.05 eV.", "At a charge of +3, it has 2 S at 1.89 to 1.93 Å, 1 Se at 2.12 Å and 1 Ge at 2.14 Å, and one Ge atom has moved 1.0 Å away from it. At a charge of +1, it has 1 S at 1.90 Å, 2 Se at 2.08 to 2.11 Å and 1 Ge at 2.10 Å, and one Ge atom has moved 1.5 Å away from it. At a charge of −2, with one unpaired electron and 36% of the atoms' spin on one Ge and one B, it has 1 S at 1.81 Å and 3 Ge at 2.14 Å, and one S atom has moved 1.3 Å away from it. At a charge of −3, it has 1 S at 1.84 Å and 3 Ge at 2.10 to 2.15 Å, and one S atom has moved 1.3 Å away from it.", "The defect's own relaxation in HSE06 gained 0.03 eV at +3, 0.02 eV at +2, 0.03 eV at +1, 0.03 eV at 0, 0.03 eV at −1, 0.02 eV at −2 and 0.02 eV at −3.", "The following capture's numbers are only for information, and aren't settled, since one of its two states isn't counted as stable. At a charge of +3 the defect can capture an electron from the conduction-band bottom, which frees 0.87 eV. The atoms then rearrange, by 23.1 amu^½ Å in mass-weighted distance, and give 0.47 eV to phonons, so the emission peaks at 0.40 eV. An atom moves by 1.5 Å or more, even to the nearest copy of the final structure. By the forces that set off that motion, the phonons' mean energy is 7 meV, and so the Huang–Rhys factor is 71. That makes the band 0.13 eV wide at half its height in the cold, and 0.37 eV at 300 K. The two states' parabolas cross 0.09 eV up, which is the classical barrier to capture without light. Any error in HSE06's gap passes into these energies. This capture is at the level (+3/+2), 0.60 eV above the valence-band top and 0.87 eV below the conduction-band bottom. That isn't among the levels above, since the state at a charge of +2 misses being stable by 0.24 eV where it comes nearest. In that state, with one unpaired electron and 31% of the atoms' spin on one Ge and one B, it has 3 Se at 2.05 Å and 1 Ge at 2.14 Å, and one Ge atom has moved 1.4 Å away from it.", "At a charge of −1 at least one starting structure didn't settle, or moved atoms too far out for this cell, and is left out."], "on DD-RSH-CAM": ["Our DFT code then relaxed the perfect cell and eight of the defect's structures in DD-RSH-CAM, on the same lattice but without dispersion forces. The perfect cell's atoms moved by up to 0.02 Å, which gained 0.01 eV, and the defect's structures were given the same moves beforehand. The valence-band top and the gap of 1.41 eV are DD-RSH-CAM's by our DFT code for the crystal's own cell, whose atoms were relaxed likewise, but on a k-mesh and with its symmetry kept. That hardly changed the gap. DD-RSH-CAM's share of exact exchange falls from 100% at short range to 8% at long range, which is the inverse of the crystal's electronic permittivity, and is half way between at 0.4 Å.", "At each structure's end our DFT code searched for a lower electronic state, with the net spin free. The atoms were held in that search, so it can miss a state that is lower only once they have moved. For the states that count it found none more than 0.03 eV lower.", "With r²SCAN+rVV10, VASP also relaxed the states that are stable or nearly so in a larger supercell, of 144 atoms whose images lie 15.6 Å apart, and corrected them likewise. That changed their energies by −0.02 eV at +3, −0.01 eV at +2, +0.05 eV at +1, +0.05 eV at 0, −0.01 eV at −1, −0.05 eV at −2 and −0.04 eV at −3. In that cell they and the perfect crystal were last relaxed with four k-points in place of one, which by itself changed their energies by up to 0.10 eV, except that a state with a trapped or a widely spread carrier kept one, and takes that change from a state without it. DD-RSH-CAM wasn't run in that cell, and its energies at those charges are given the same changes. Any other charge takes the change of the nearest one that was repeated.", "As the Fermi level rises through the gap, the defect's charge goes from +3 to +1, then −2, then −3. (+3/+1) lies 0.37 eV above the valence-band top and 1.04 eV below the conduction-band bottom. It takes more than one electron at once (negative U), and there the charge +2 lies 0.21 eV higher. (+1/−2) lies 0.93 eV above the valence-band top and 0.48 eV below the conduction-band bottom. It takes more than one electron at once, but there the charge 0 lies 0.08 eV higher and −1 lies 0.00 eV higher, so near that a negative U isn't shown. (−2/−3) lies 1.06 eV above the valence-band top and 0.35 eV below the conduction-band bottom.", "Counting from the valence-band top, the study from r²SCAN+rVV10's energies, in HSE06's gap of 1.5 eV, has (+3/+1) at 0.28 eV; (+1/−1) at 0.83 eV; (−1/−2) at 0.86 eV; (−2/−3) at 1.05 eV. That puts (+3/+1) 1.18 eV, (+1/−1) 0.63 eV, (−1/−2) 0.60 eV and (−2/−3) 0.40 eV below HSE06's conduction-band bottom.", "At a charge of +3, it has 2 S at 1.89 to 1.93 Å, 1 Se at 2.13 Å and 1 Ge at 2.15 Å, and one Ge atom has moved 1.0 Å away from it. At a charge of +1, it has 1 S at 1.90 Å, 2 Se at 2.08 to 2.11 Å and 1 Ge at 2.11 Å, and one Ge atom has moved 1.5 Å away from it. At a charge of −2, with one unpaired electron and 34% of the atoms' spin on one Ge and one B, it has 1 S at 1.81 Å and 3 Ge at 2.15 Å, and one S atom has moved 1.3 Å away from it. At a charge of −3, it has 1 S at 1.83 Å and 3 Ge at 2.11 to 2.15 Å, and one S atom has moved 1.3 Å away from it.", "The defect's own relaxation in DD-RSH-CAM gained 0.03 eV at +3, 0.02 eV at +2, 0.03 eV at +1, 0.03 eV at 0, 0.02 eV at −1, 0.01 eV at −2 and 0.02 eV at −3.", "The following capture's numbers are only for information, and aren't settled, since one of its two states isn't counted as stable. At a charge of +3 the defect can capture an electron from the conduction-band bottom, which frees 0.83 eV. Its luminescence isn't settled, since with the atoms held the charge of +2 didn't stay on the defect, so these numbers are only for information. The atoms then rearrange, by 23.2 amu^½ Å in mass-weighted distance, and give 0.42 eV to phonons, so the emission peaks at 0.41 eV. An atom moves by 1.5 Å or more, even to the nearest copy of the final structure. By the forces that set off that motion, the phonons' mean energy is 6 meV, and so the Huang–Rhys factor is 66. That makes the band 0.12 eV wide at half its height in the cold, and 0.35 eV at 300 K. The two states' parabolas cross 0.10 eV up, which is the classical barrier to capture without light. Any error in DD-RSH-CAM's gap passes into these energies. This capture is at the level (+3/+2), 0.58 eV above the valence-band top and 0.83 eV below the conduction-band bottom. That isn't among the levels above, since the state at a charge of +2 misses being stable by 0.21 eV where it comes nearest. In that state, with one unpaired electron, it has 3 Se at 2.05 Å and 1 Ge at 2.15 Å, and one Ge atom has moved 1.3 Å away from it.", "At a charge of −1 at least one starting structure didn't settle, or moved atoms too far out for this cell, and is left out."]}, "run_times": ["HSE06 single point, with a search for lower states, in our DFT code (64 atoms): 12 s on one H200.", "HSE06 relaxation, with a search for lower states, in our DFT code (64 atoms): 19 s on one H200.", "HSE06 band edges of the host in our DFT code (16 atoms): 18 s on 16 vCPUs (AMD EPYC).", "HSE06 relaxation of the host's own cell in our DFT code (16 atoms): 236 s on 8 vCPUs (Intel Xeon).", "HSE06 band edges of the host in our DFT code (16 atoms): 35 s on 8 vCPUs (AMD EPYC).", "HSE06 relaxation, with a search for lower states, in our DFT code, 8 runs (65 atoms): 380 to 2,027 s each on 8 vCPUs (AMD EPYC, Intel Xeon).", "DD-RSH-CAM single point, with a search for lower states, in our DFT code (64 atoms): 27 s on one H200.", "DD-RSH-CAM relaxation, with a search for lower states, in our DFT code (64 atoms): 13 s on one H200.", "DD-RSH-CAM band edges of the host in our DFT code (16 atoms): 32 s on 16 vCPUs (AMD EPYC).", "DD-RSH-CAM relaxation of the host's own cell in our DFT code (16 atoms): 495 s on 8 vCPUs (Intel Xeon).", "DD-RSH-CAM band edges of the host in our DFT code (16 atoms): 177 s on 8 vCPUs (Intel Xeon).", "DD-RSH-CAM relaxation, with a search for lower states, in our DFT code, 8 runs (65 atoms): 487 to 4,869 s each on 8 vCPUs (AMD EPYC, Intel Xeon).", "HSE06 single point, with a search for lower states, in our DFT code (65 atoms): 395 s on 8 vCPUs (AMD EPYC).", "DD-RSH-CAM single point, with a search for lower states, in our DFT code (65 atoms): 797 s on 8 vCPUs (Intel Xeon).", "HSE06 single point of a reference in our DFT code (12 atoms): 18 s on 8 vCPUs (AMD EPYC).", "r²SCAN+rVV10 single point, with a search for lower states, in our DFT code, 6 runs (64 to 65 atoms): 50 to 515 s each on 8 vCPUs (AMD EPYC, Intel Xeon).", "r²SCAN+rVV10 single point of a reference in our DFT code (12 atoms): 3 s on 8 vCPUs (AMD EPYC).", "G₀W₀ of the host in our DFT code (16 atoms): 109 s on 16 vCPUs (Intel Xeon).", "G₀W₀ of a doped supercell in our DFT code, 2 runs (65 atoms): 97 to 98 s each on 16 vCPUs (Intel Xeon)."]}